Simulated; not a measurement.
{"formula": "Ba3Ir2O9", "space_group": "R-3c", "property": "shifts of the vibrations at Γ with pressure", "method": {"name": "harmonic modes at Γ, from force constants by displacements in r²SCAN, in cells with 2% less and more volume, with the shape and atoms relaxed, in the same magnetic order", "program": "The DFT code, with our own scripts for the modes and their slopes", "known_error": "We haven't tested a magnet's slopes against measurement, but in 14 insulators without moments, half of 62 measured slopes, all under 10 cm⁻¹ per GPa, were met within 0.4."}, "notes": ["A Grüneisen parameter is −d ln ν/d ln V, and a slope is that times the frequency over the bulk modulus, both at zero pressure and 0 K.", "In our tests, two codes' Grüneisen parameters differed by up to 0.15 for lines above 170 cm⁻¹, and mostly by up to 0.4 for those from 90 to 150, and none under 90 was compared. For a line near 90 cm⁻¹ that pressure softens fast, they were −5.9 and −4.4.", "Polar modes are taken at their transverse frequencies.", "The values leave out spin–orbit coupling.", "The remaining notes are on the crystal's structure and ground state.", "With spin–orbit coupling a gap in r²SCAN is usually too narrow, so it needn't be nearer the real one than the gap without.", "The magnetic orders were compared without spin–orbit coupling, which is strong on Ir, and can change which is lowest.", "r²SCAN can choose the wrong magnetic order, or give one to a crystal that really has none."], "caution": "The crystal's structure or ground state is in some doubt; see the notes after the results.", "values": {"highest_mode_slope_cm-1_per_GPa": 4.0, "highest_mode_gruneisen_parameter": 0.41, "least_gruneisen_parameter_of_modes_from_50_cm-1": 0.06, "modes": [{"frequency_cm-1": 60, "symmetry": "Eg", "allowed_in": "Raman", "gruneisen_parameter": 5.7, "slope_cm-1_per_GPa": 4.4, "kinetic_energy_and_motion": "Ba 97%"}, {"frequency_cm-1": 64, "symmetry": "A2g", "allowed_in": "neither Raman nor infrared", "gruneisen_parameter": 2.7, "slope_cm-1_per_GPa": 2.2, "kinetic_energy_and_motion": "Ir 63%, Ba 23%; shifts Ir₂O₉ groups"}, {"frequency_cm-1": 64, "symmetry": "A2u", "allowed_in": "infrared", "gruneisen_parameter": 6.7, "slope_cm-1_per_GPa": 5.5, "kinetic_energy_and_motion": "Ba 65%, Ir 28%"}, {"frequency_cm-1": 74, "symmetry": "Eu", "allowed_in": "infrared", "gruneisen_parameter": 3.8, "slope_cm-1_per_GPa": 3.6, "kinetic_energy_and_motion": "Ba 99%"}, {"frequency_cm-1": 82, "symmetry": "Eg", "allowed_in": "Raman", "gruneisen_parameter": 1.2, "slope_cm-1_per_GPa": 1.3, "kinetic_energy_and_motion": "Ba 49%, Ir 41%"}, {"frequency_cm-1": 89, "symmetry": "A1g", "allowed_in": "Raman", "gruneisen_parameter": 2.3, "slope_cm-1_per_GPa": 2.6, "kinetic_energy_and_motion": "Ba 99%"}, {"frequency_cm-1": 90, "symmetry": "A2g", "allowed_in": "neither Raman nor infrared", "gruneisen_parameter": 3.3, "slope_cm-1_per_GPa": 3.9, "kinetic_energy_and_motion": "Ba 82%"}, {"frequency_cm-1": 92, "symmetry": "Eu", "allowed_in": "infrared", "gruneisen_parameter": 1.8, "slope_cm-1_per_GPa": 2.1, "kinetic_energy_and_motion": "Ba 71%, Ir 22%"}, {"frequency_cm-1": 94, "symmetry": "A2u", "allowed_in": "infrared", "gruneisen_parameter": 2.7, "slope_cm-1_per_GPa": 3.2, "kinetic_energy_and_motion": "Ba 90%"}, {"frequency_cm-1": 105, "symmetry": "Eg", "allowed_in": "Raman", "gruneisen_parameter": 2.2, "slope_cm-1_per_GPa": 2.9, "kinetic_energy_and_motion": "Ba 67%, Ir 25%"}, {"frequency_cm-1": 112, "symmetry": "A2g", "allowed_in": "neither Raman nor infrared", "gruneisen_parameter": 2.8, "slope_cm-1_per_GPa": 4.0, "kinetic_energy_and_motion": "Ba 92%"}, {"frequency_cm-1": 114, "symmetry": "Eu", "allowed_in": "infrared", "gruneisen_parameter": 2.8, "slope_cm-1_per_GPa": 4.2, "kinetic_energy_and_motion": "Ba 56%, Ir 31%"}, {"frequency_cm-1": 115, "symmetry": "A2g", "allowed_in": "neither Raman nor infrared", "gruneisen_parameter": 4.0, "slope_cm-1_per_GPa": 6.0, "kinetic_energy_and_motion": "O 98%; turns Ir₂O₉ groups"}, {"frequency_cm-1": 116, "symmetry": "Eg", "allowed_in": "Raman", "gruneisen_parameter": 2.0, "slope_cm-1_per_GPa": 3.0, "kinetic_energy_and_motion": "Ba 51%, Ir 38%"}, {"frequency_cm-1": 122, "symmetry": "A1u", "allowed_in": "neither Raman nor infrared", "gruneisen_parameter": 1.4, "slope_cm-1_per_GPa": 2.3, "kinetic_energy_and_motion": "Ba 100%"}, {"frequency_cm-1": 122, "symmetry": "Eu", "allowed_in": "infrared", "gruneisen_parameter": 2.4, "slope_cm-1_per_GPa": 3.7, "kinetic_energy_and_motion": "Ir 44%, Ba 29%, O 26%; turns Ir₂O₉ groups"}, {"frequency_cm-1": 132, "symmetry": "Eg", "allowed_in": "Raman", "gruneisen_parameter": 2.3, "slope_cm-1_per_GPa": 3.9, "kinetic_energy_and_motion": "Ir 44%, Ba 35%, O 20%; turns Ir₂O₉ groups"}, {"frequency_cm-1": 175, "symmetry": "A2u", "allowed_in": "infrared", "gruneisen_parameter": 2.89, "slope_cm-1_per_GPa": 6.5, "kinetic_energy_and_motion": "O 99%; turns Ir₂O₉ groups"}, {"frequency_cm-1": 183, "symmetry": "A1u", "allowed_in": "neither Raman nor infrared", "gruneisen_parameter": 0.06, "slope_cm-1_per_GPa": 0.1, "kinetic_energy_and_motion": "Ir 77%, O 23%; bends Ir₂O₉ groups"}, {"frequency_cm-1": 195, "symmetry": "A1g", "allowed_in": "Raman", "gruneisen_parameter": 0.26, "slope_cm-1_per_GPa": 0.7, "kinetic_energy_and_motion": "Ir 83%, O 16%; bends Ir₂O₉ groups"}, {"frequency_cm-1": 223, "symmetry": "Eg", "allowed_in": "Raman", "gruneisen_parameter": 1.32, "slope_cm-1_per_GPa": 3.8, "kinetic_energy_and_motion": "O 100%; bends Ir₂O₉ groups"}, {"frequency_cm-1": 228, "symmetry": "A1g", "allowed_in": "Raman", "gruneisen_parameter": 1.49, "slope_cm-1_per_GPa": 4.4, "kinetic_energy_and_motion": "O 98%; bends Ir₂O₉ groups"}, {"frequency_cm-1": 228, "symmetry": "Eu", "allowed_in": "infrared", "gruneisen_parameter": 1.4, "slope_cm-1_per_GPa": 4.1, "kinetic_energy_and_motion": "O 98%; bends Ir₂O₉ groups"}, {"frequency_cm-1": 249, "symmetry": "Eu", "allowed_in": "infrared", "gruneisen_parameter": 1.18, "slope_cm-1_per_GPa": 3.8, "kinetic_energy_and_motion": "O 75%, Ir 24%; bends Ir₂O₉ groups"}, {"frequency_cm-1": 250, "symmetry": "A1u", "allowed_in": "neither Raman nor infrared", "gruneisen_parameter": 1.67, "slope_cm-1_per_GPa": 5.4, "kinetic_energy_and_motion": "O 100%; bends Ir₂O₉ groups"}, {"frequency_cm-1": 257, "symmetry": "Eg", "allowed_in": "Raman", "gruneisen_parameter": 1.17, "slope_cm-1_per_GPa": 3.9, "kinetic_energy_and_motion": "O 86%; bends Ir₂O₉ groups"}, {"frequency_cm-1": 279, "symmetry": "A2u", "allowed_in": "infrared", "gruneisen_parameter": 1.11, "slope_cm-1_per_GPa": 4.0, "kinetic_energy_and_motion": "O 100%; bends Ir₂O₉ groups"}, {"frequency_cm-1": 294, "symmetry": "Eg", "allowed_in": "Raman", "gruneisen_parameter": 0.76, "slope_cm-1_per_GPa": 2.9, "kinetic_energy_and_motion": "O 93%; bends Ir₂O₉ groups"}, {"frequency_cm-1": 297, "symmetry": "A2g", "allowed_in": "neither Raman nor infrared", "gruneisen_parameter": 1.03, "slope_cm-1_per_GPa": 4.0, "kinetic_energy_and_motion": "O 100%; bends Ir₂O₉ groups"}, {"frequency_cm-1": 300, "symmetry": "Eu", "allowed_in": "infrared", "gruneisen_parameter": 0.81, "slope_cm-1_per_GPa": 3.2, "kinetic_energy_and_motion": "O 99%; bends Ir₂O₉ groups"}, {"frequency_cm-1": 307, "symmetry": "Eg", "allowed_in": "Raman", "gruneisen_parameter": 0.69, "slope_cm-1_per_GPa": 2.7, "kinetic_energy_and_motion": "O 98%; bends Ir₂O₉ groups"}, {"frequency_cm-1": 318, "symmetry": "Eu", "allowed_in": "infrared", "gruneisen_parameter": 0.61, "slope_cm-1_per_GPa": 2.5, "kinetic_energy_and_motion": "O 96%; bends Ir₂O₉ groups"}, {"frequency_cm-1": 320, "symmetry": "A2u", "allowed_in": "infrared", "gruneisen_parameter": 0.56, "slope_cm-1_per_GPa": 2.3, "kinetic_energy_and_motion": "O 86%; bends Ir₂O₉ groups"}, {"frequency_cm-1": 322, "symmetry": "A1u", "allowed_in": "neither Raman nor infrared", "gruneisen_parameter": 0.42, "slope_cm-1_per_GPa": 1.8, "kinetic_energy_and_motion": "O 85%, Ir 15%; bends Ir₂O₉ groups"}, {"frequency_cm-1": 327, "symmetry": "A1g", "allowed_in": "Raman", "gruneisen_parameter": 0.45, "slope_cm-1_per_GPa": 1.9, "kinetic_energy_and_motion": "O 95%; bends Ir₂O₉ groups"}, {"frequency_cm-1": 337, "symmetry": "A2g", "allowed_in": "neither Raman nor infrared", "gruneisen_parameter": 0.48, "slope_cm-1_per_GPa": 2.1, "kinetic_energy_and_motion": "O 93%; bends Ir₂O₉ groups"}, {"frequency_cm-1": 401, "symmetry": "Eu", "allowed_in": "infrared", "gruneisen_parameter": 0.35, "slope_cm-1_per_GPa": 1.8, "kinetic_energy_and_motion": "O 92%; bends Ir₂O₉ groups"}, {"frequency_cm-1": 404, "symmetry": "Eg", "allowed_in": "Raman", "gruneisen_parameter": 0.35, "slope_cm-1_per_GPa": 1.8, "kinetic_energy_and_motion": "O 94%; bends Ir₂O₉ groups"}, {"frequency_cm-1": 459, "symmetry": "Eu", "allowed_in": "infrared", "gruneisen_parameter": 0.59, "slope_cm-1_per_GPa": 3.5, "kinetic_energy_and_motion": "O 100%; stretches Ir–O antisymmetrically"}, {"frequency_cm-1": 461, "symmetry": "Eg", "allowed_in": "Raman", "gruneisen_parameter": 0.56, "slope_cm-1_per_GPa": 3.3, "kinetic_energy_and_motion": "O 100%; stretches Ir–O antisymmetrically"}, {"frequency_cm-1": 488, "symmetry": "A2u", "allowed_in": "infrared", "gruneisen_parameter": 0.45, "slope_cm-1_per_GPa": 2.9, "kinetic_energy_and_motion": "O 90%; stretches Ir–O"}, {"frequency_cm-1": 497, "symmetry": "Eu", "allowed_in": "infrared", "gruneisen_parameter": 0.49, "slope_cm-1_per_GPa": 3.2, "kinetic_energy_and_motion": "O 95%; stretches Ir–O"}, {"frequency_cm-1": 502, "symmetry": "A2g", "allowed_in": "neither Raman nor infrared", "gruneisen_parameter": 0.43, "slope_cm-1_per_GPa": 2.8, "kinetic_energy_and_motion": "O 89%; stretches Ir–O"}, {"frequency_cm-1": 506, "symmetry": "Eg", "allowed_in": "Raman", "gruneisen_parameter": 0.51, "slope_cm-1_per_GPa": 3.4, "kinetic_energy_and_motion": "O 96%; stretches Ir–O"}, {"frequency_cm-1": 534, "symmetry": "A1g", "allowed_in": "Raman", "gruneisen_parameter": 0.35, "slope_cm-1_per_GPa": 2.4, "kinetic_energy_and_motion": "O 93%; stretches Ir–O symmetrically"}, {"frequency_cm-1": 549, "symmetry": "A1u", "allowed_in": "neither Raman nor infrared", "gruneisen_parameter": 0.31, "slope_cm-1_per_GPa": 2.2, "kinetic_energy_and_motion": "O 96%; stretches Ir–O symmetrically"}, {"frequency_cm-1": 677, "symmetry": "Eg", "allowed_in": "Raman", "gruneisen_parameter": 0.49, "slope_cm-1_per_GPa": 4.3, "kinetic_energy_and_motion": "O 91%; stretches Ir–O antisymmetrically"}, {"frequency_cm-1": 688, "symmetry": "Eu", "allowed_in": "infrared", "gruneisen_parameter": 0.5, "slope_cm-1_per_GPa": 4.4, "kinetic_energy_and_motion": "O 91%; stretches Ir–O antisymmetrically"}, {"frequency_cm-1": 689, "symmetry": "A2u", "allowed_in": "infrared", "gruneisen_parameter": 0.37, "slope_cm-1_per_GPa": 3.3, "kinetic_energy_and_motion": "O 98%; stretches Ir–O symmetrically"}, {"frequency_cm-1": 708, "symmetry": "A2g", "allowed_in": "neither Raman nor infrared", "gruneisen_parameter": 0.44, "slope_cm-1_per_GPa": 4.0, "kinetic_energy_and_motion": "O 98%; stretches Ir–O symmetrically"}, {"frequency_cm-1": 708, "symmetry": "Eg", "allowed_in": "Raman", "gruneisen_parameter": 0.46, "slope_cm-1_per_GPa": 4.2, "kinetic_energy_and_motion": "O 91%; stretches Ir–O antisymmetrically"}, {"frequency_cm-1": 711, "symmetry": "Eu", "allowed_in": "infrared", "gruneisen_parameter": 0.48, "slope_cm-1_per_GPa": 4.4, "kinetic_energy_and_motion": "O 93%; stretches Ir–O antisymmetrically"}, {"frequency_cm-1": 728, "symmetry": "A1u", "allowed_in": "neither Raman nor infrared", "gruneisen_parameter": 0.3, "slope_cm-1_per_GPa": 2.8, "kinetic_energy_and_motion": "O 97%; stretches Ir–O symmetrically"}, {"frequency_cm-1": 754, "symmetry": "A1g", "allowed_in": "Raman", "gruneisen_parameter": 0.41, "slope_cm-1_per_GPa": 4.0, "kinetic_energy_and_motion": "O 97%; stretches Ir–O symmetrically"}], "bulk_modulus_GPa": 77, "percent_change_of_axes_for_1_percent_of_volume": {"a": 0.26, "c": 0.49}}, "structure": {"cell": {"a": 10.042, "c": 14.025}, "sites": [["Ba", "18e", 0.3361, 0, 0.25], ["Ir", "12c", 0, 0, 0.1498], ["O", "18e", 0.852, 0, 0.25], ["O", "36f", 0.0013, 0.1635, 0.4127]], "relaxed_in": "r²SCAN", "starting_structure": "a calculated one from the Alexandria database"}, "ground_state": {"method": "r²SCAN", "program": "dft", "energy_above_hull_meV_per_atom": 0, "magnetic_order": "antiferromagnetic"}, "notes_on_the_results": {"notes": ["A separate calculation of its harmonic spectrum, by frozen waves, found no imaginary mode at its own wavevectors.", "The remaining notes are on the crystal's structure and ground state.", "Without a U, the gap in r²SCAN of a compound with moments on an open d shell can be several times too narrow."]}, "run_times": {"this_property": ["r²SCAN relaxation in a fixed cell, 7 runs (28 atoms, 108 k-points, spin-polarised): from 27 s (1 step) to 57 s (5 steps) on 16 vCPUs (AMD EPYC), summing to 4.8 min.", "r²SCAN finite-difference Γ-point phonons with their ground state, 3 runs (28 atoms, 54 k-points, spin-polarised): 6.5 to 11 min each on 16 vCPUs (AMD EPYC), summing to 27 min.", "Together these used 8.6 vCPU-hours."]}}